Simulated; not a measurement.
{"formula": "InAlO3", "space_group": "P6_3/mmc", "property": "point defect", "of": {"defect": "interstitial Al"}, "method": {"name": "HSE06 supercell at one k-point, with the atoms held where r²SCAN left them after a search in PBEsol, and corrected for its size", "program": "VASP 6.6.1, with our DFT code for the band gap and the permittivities, and pydefect 0.10.1 for the correction", "known_error": "This sort of defect wasn't checked systematically, but donors' levels deeper than 0.1 eV were 0.3 eV from measured ones on average, and anion vacancies' 0.5 eV."}, "notes": ["Charges from +3 to +1 were calculated, in a supercell of 90 atoms whose images lie 9.8 Å apart. There, at one mean-value k-point, away from Γ, VASP relaxed eight defect structures with PBEsol, and then, with r²SCAN, the best at each charge that the defect held. A relaxation stops, often at its first step in the second functional, once it is predicted to gain under 4 meV more in the first or 8 meV in the second, and that gain is counted. One that runs out of steps may have up to 50 meV left. The size correction (after Kumagai and Oba) uses a static permittivity of 8.9 to 11.7 by axis.", "Each charge's spin was chosen at a k-point that splits degenerate levels, and in PBEsol unless another came close there, so a higher one may be the true one. Only its likeliest places were calculated, so a lower one may have been missed. Only the nearest neighbours are listed, so longer bonds may be left out.", "The remaining notes are on the crystal's structure and ground state.", "The gap in r²SCAN is typically 20 to 30% too narrow, by our tests."], "caution": "Some of these results are doubtful; see the notes after them.", "values": {"host_band_gap_eV": 4.05, "stable_charges": [3, 2, 1, 0], "further_charges_may_be_stable": true, "transition_levels": [{"charges": "+3/+2", "above_valence_band_eV": 2.74, "below_conduction_band_eV": 1.32}, {"charges": "+2/+1", "above_valence_band_eV": 2.98, "below_conduction_band_eV": 1.08}, {"charges": "+1/0", "above_valence_band_eV": 4.01, "below_conduction_band_eV": 0.04, "kind": "shallow donor"}]}, "structure": {"cell": {"a": 3.251, "c": 11.871}, "sites": [["In", "2a", 0, 0, 0], ["Al", "2c", "1/3", "2/3", 0.25], ["O", "2b", 0, 0, 0.25], ["O", "4f", "1/3", "2/3", 0.0917]], "relaxed_in": "r²SCAN", "starting_structure": "a calculated one from the Materials Project"}, "ground_state": {"method": "r²SCAN", "program": "our DFT code", "energy_above_hull_meV_per_atom": 32, "magnetic_order": "none"}, "notes_on_the_results": {"notes": ["VASP then ran HSE06 on three of the defect's structures and on the perfect cell, with the atoms held. Those are the states that were stable in r²SCAN or might become so, and the hybrid hasn't tested any other charge. The valence-band top is the perfect cell's highest level, moved by r²SCAN's step from its k-point to the true top, and the gap of 4.1 eV is HSE06's by our DFT code.", "As the Fermi level rises through the gap, the defect's charge goes from +3 to +2, then +1, then 0. (+3/+2) lies 2.74 eV above the valence-band top and 1.32 eV below the conduction-band bottom. (+2/+1) lies 2.98 eV above the valence-band top and 1.08 eV below the conduction-band bottom. (+1/0) is shallow: no supercell had that charge, and a hydrogen-like model with a calculated band mass of 0.3 free-electron masses binds it by roughly 0.042 eV. No negative state was found to be stable in the gap.", "Counting from the valence-band top, the study from r²SCAN's energies, in the same gap, has (+3/+2) at 2.67 eV; (+2/+1) at 3.04 eV; (+1/0) shallow, about 0.042 eV from the conduction-band bottom by a hydrogen-like model.", "At a charge of +3, it has 6 O at 1.81 to 2.08 Å. At a charge of +2, with one unpaired electron and 39% of the atoms' spin on one In, it has 4 O at 1.74 to 1.78 Å, and one In atom has moved 1.0 Å away from it. At a charge of +1, it has 4 O at 1.78 to 1.83 Å, and one In atom has moved 1.0 Å away from it.", "No run was made at a charge of 0, so a deeper state there isn't ruled out. No run was made at a negative charge, since the search stops where PBEsol shows no level of the defect's own for more electrons, so such a state isn't ruled out. No search was made for a distortion that traps its electron on the host's atoms, and one so light is taken to stay free.", "A shallow level's depth isn't the hybrid's own, since the model takes its mass and permittivity from the study in r²SCAN. The charge +2 is stable by only 0.12 eV, which is within this method's error, so it may not be stable at all. HSE06 often makes so wide a gap too narrow, by a few tenths of an eV or, in the widest, by over 2 eV, so levels may lie further from one edge or both than is given, and one just inside the true gap may be missed.", "The remaining notes are on the crystal's structure and ground state.", "An estimate puts this formula's other structure higher. It rests on a stored DFT result in our DFT code's r²SCAN+rVV10, shifted by a fit to the scale of our DFT code's r²SCAN. Only the shift depends on a structure that a learned potential relaxed."]}, "run_times": {"this_property": ["Our DFT code, r²SCAN single point (10 atoms, 98 k-points): 3 s on 4 vCPUs (AMD EPYC 9R45).", "Our DFT code, HSE06 single point with band energies (10 atoms, 72 k-points, bands at 1 k-point): 7 s on 16 vCPUs (AMD EPYC).", "Our DFT code, r²SCAN single point with band energies (10 atoms, 243 k-points, bands at 4 k-points): 6 s on 4 vCPUs (AMD EPYC 7R13).", "Our DFT code, r²SCAN DFPT Γ-point phonons, permittivity and Born charges with their ground state (10 atoms, 98 k-points, further k-points of its own for the field's response): 20 s on 4 vCPUs (AMD EPYC 9R45).", "pydefect, finite-size charge corrections, 14 runs: 2 to 3 s each on 4 vCPUs, summing to 30 s.", "Its runs, timed or not, include those on the perfect crystal, and the semilocal search for the defect's structures."]}}